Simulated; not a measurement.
{"title": "Surface group's replacement, on hydroxylated hexagonal La₂O₃(0001), with 10.0 OH per nm²: N₂H₄ replaces a surface OH with NHNH₂, releasing H₂O", "sort": "surface group's replacement", "process": "Steps of this sort occur in a surface's treatment before or during atomic layer deposition. These molecules and this surface are one of many combinations that were calculated for comparison, and need not be a working process.", "equation": "OH* + N₂H₄ → NHNH₂* + H₂O", "notation": "A star marks what is bound to the surface.", "surface": "hydroxylated hexagonal La₂O₃(0001), with 10.0 OH per nm²", "molecules": ["N₂H₄, hydrazine", "H₂O, water"], "series": [{"series": "on several surfaces: N₂H₄ replaces a surface OH with NHNH₂, releasing H₂O", "what_changes": "the surface", "here": "hydroxylated hexagonal La₂O₃(0001), with 10.0 OH per nm²"}, {"series": "on hydroxylated hexagonal La₂O₃(0001), with 10.0 OH per nm²: HY replaces a surface OH with Y, releasing H₂O", "what_changes": "the molecule HY", "here": "N₂H₄"}], "method": {"slab": "The slab was cut from the bulk crystal, with 2 layers of five planes, of which the lowest is held. Water was split on it, at places that were sought with the learned potential PET-MAD and ranked in r²SCAN+rVV10. Its top layer is an oxyhydroxide, with one OH in twelve buried. Its back is bare and relaxed. The cell has r²SCAN+rVV10's own lattice constants. The ending has many forms. This is the lowest that a search found in this cell, and an adsorbate may bring about a lower one. For this record DFT relaxed all but the 45 held atoms of the slab's 108 (La₃₆H₁₂O₆₀), in a periodic cell of 11.79 by 11.79 Å at 120° (1.20 nm²) that is 27.5 Å high.", "dft": "Plane-wave PAW DFT in our DFT code, with a cutoff of 540 eV (around which the plane waves fade out), the Γ point alone, Gaussian smearing of 0.01 eV and a dipole correction. Each gas is one molecule in a box, at the same cutoff. Structures were converged on r²SCAN+rVV10's own forces, to 0.03 eV/Å unless a doubt says otherwise, by our optimiser, in which a learned potential only chooses the next point. Each energy is then a single point with a search for lower electronic states, magnetic ones included. The values in HSE06-D3(BJ), rev-vdW-DF2, RPBE and ωB97M-V are such single points on r²SCAN+rVV10's structures, and not those methods' own minima or saddles. RPBE has no dispersion term, so can put a state that dispersion binds, as it does a large adsorbed molecule, far too high.", "search": "Paths were searched with the potential PET-MAD (PET-MAD-S 1.6, learned from r²SCAN without spin), with D3(BJ) added. From 4 choices of reacting atoms it relaxed 224 poses with the bonds half made, tried to climb from 32 of them to saddles, and drove the bonds from 20 other starts, and found 15 paths, repeats included. The choices were of these sorts: in place of an OH bonded to two La, with the molecule's hydrogen going straight to the OH; in place of an OH bonded to two La, with the molecule's proton passed on by an OH bonded to three La. A second learned potential made 167 further searches for saddles and relaxed 200 poses of the adsorbed gas. The path that is given began as the second potential's proposal. 8 of the lowest paths were then tried in DFT. The record gives one that runs downhill from the gas if there is one, and otherwise the lowest, preferring those without side reactions. Each saddle has a negative curvature in DFT, and was followed down on both sides. A lower path, or another reaction altogether, may exist. Any barrier between the gas and the path's start wasn't searched for in DFT.", "zero_point_terms": "They are harmonic, from the vibrations of 10 atoms at and around the reacting bonds, with all the others held. Each is for r²SCAN+rVV10's own states, and needn't suit a method whose value is between others.", "warnings": "The optimiser's points go through the program's interface for dynamics, which can warn of a trajectory's energy whenever the search jumps to an unrelated structure. A real change of electronic state at a given structure shows against its single point, and is then listed as a doubt."}, "known_errors": ["This sort of step hasn't been checked against measurements. Where 17 of our saddles' energies from the gas were set against experiments, mostly for small molecules on silicon and metals, r²SCAN+rVV10 was off by 0.38 eV on average (70% of their mean size), and too low in 16. On the same structures the error was 0.30 eV (55%) in rev-vdW-DF2, 0.28 eV (51%) in RPBE.", "In 97 random steps of this kind, searched with one potential, a second search with twice the tries found a path more than 0.1 eV lower, or one with no barrier, in 16, where barriers averaged 0.9 eV. Three slower ones hadn't ended, and neither search can find a mechanism that wasn't among its routes.", "On our structures, mostly of non-metals, VASP's single points repeated 133 of r²SCAN+rVV10's barriers to 0.008 eV on average (1% of their mean size), and 159 reaction energies to 0.012 eV (1%). A finer k-mesh moved such values by under 0.01 eV on average (under 1%), and by 0.17 eV at most.", "Energies are electronic ones, extrapolated to no smearing, with no zero-point, thermal or entropy terms and no spin–orbit coupling. They hold for this slab and coverage, and the slab's size wasn't varied for this case."], "doubts": ["Some of these results are doubtful; see the notes after them."], "reacting_bonds": {"site_and_mechanism": "in place of an OH bonded to two La, with the molecule's hydrogen going straight to the OH", "bonds_to_form": ["H111–O101", "La80–N109"], "bonds_to_break": ["N109–H111"], "bonds_free_to_break_or_stay": ["La78–O101", "La80–O101"]}, "outcome": "One saddle was found on the path. The path's largest rise is from the adsorbed complex to the products apart.", "values": [{"quantity": "barrier", "definition": "The energy of the saddle less that of the adsorbed complex. The path itself starts 0.38 eV above the latter, and no barrier between those two was calculated.", "eV": {"r²SCAN+rVV10": 1.27, "HSE06-D3(BJ)": 1.29, "rev-vdW-DF2": 1.21, "RPBE": 1.19, "ωB97M-V": 1.47}, "agreement": "The slab's 4 methods with dispersion span 0.26 eV, or 20% of r²SCAN+rVV10's value.", "zero_point_term_to_add_eV": {"r²SCAN+rVV10": -0.06}}, {"quantity": "saddle's energy from the gas", "definition": "The energy of the saddle less that of the reactants apart. It's negative where the saddle lies below the gas's level.", "eV": {"r²SCAN+rVV10": 0.27, "HSE06-D3(BJ)": 0.26, "rev-vdW-DF2": 0.33, "RPBE": 0.96, "ωB97M-V": 0.5}, "agreement": "The slab's 4 methods with dispersion agree on the sign, and span 0.24 eV, or 89% of r²SCAN+rVV10's value. RPBE, without dispersion, has the same sign as r²SCAN+rVV10.", "zero_point_term_to_add_eV": {"r²SCAN+rVV10": 0.01}}, {"quantity": "reverse barrier", "definition": "The energy of the saddle less that of the path's end.", "eV": {"r²SCAN+rVV10": 0.09, "HSE06-D3(BJ)": 0.08, "rev-vdW-DF2": 0.07, "RPBE": 0.04, "ωB97M-V": 0.18}, "agreement": "The slab's 4 methods with dispersion span 0.11 eV.", "zero_point_term_to_add_eV": {"r²SCAN+rVV10": -0.02}}, {"quantity": "largest rise", "definition": "Each method's own largest rise from one state to a later one, between the reactants and the products, among the states that it calculated. In r²SCAN+rVV10 it's from the adsorbed complex to the products apart.", "eV": {"r²SCAN+rVV10": 1.77, "HSE06-D3(BJ)": 1.73, "rev-vdW-DF2": 1.64, "RPBE": 1.26, "ωB97M-V": 1.75}, "agreement": "The slab's 4 methods with dispersion span 0.13 eV, or 7% of r²SCAN+rVV10's value.", "zero_point_term_to_add_eV": {"r²SCAN+rVV10": -0.14}}, {"quantity": "adsorption energy", "definition": "The energy of the adsorbed complex less that of the reactants apart. It's negative where the gas binds. The value includes a change of the surface's own, in which O65–La75 and La81–O102 parted. Places near the reacting sites were searched, and DFT also began from the lowest pose of a separate search over the whole face.", "eV": {"r²SCAN+rVV10": -1.0, "HSE06-D3(BJ)": -1.03, "rev-vdW-DF2": -0.88, "RPBE": -0.23, "ωB97M-V": -0.97}, "agreement": "The slab's 4 methods with dispersion agree on the sign, and span 0.15 eV, or 15% of r²SCAN+rVV10's value. RPBE, without dispersion, has the same sign as r²SCAN+rVV10.", "zero_point_term_to_add_eV": {"r²SCAN+rVV10": 0.07}}, {"quantity": "reaction energy", "definition": "The energy of the products apart less that of the reactants apart. It's negative where the step releases energy. The surface after was relaxed from this path's end, and may not be in its lowest form.", "eV": {"r²SCAN+rVV10": 0.77, "HSE06-D3(BJ)": 0.7, "rev-vdW-DF2": 0.76, "RPBE": 1.03, "ωB97M-V": 0.79}, "agreement": "The slab's 4 methods with dispersion agree on the sign, and span 0.09 eV, or 12% of r²SCAN+rVV10's value. RPBE, without dispersion, has the same sign as r²SCAN+rVV10.", "zero_point_term_to_add_eV": {"r²SCAN+rVV10": -0.08}}, {"quantity": "reaction energy to the lowest product found", "definition": "The same equation's energy, to the lowest product of a separate search over sites and conformers, which a learned potential proposed and DFT relaxed. No path to that product was calculated. This case's series take this value. Its route or site, before it relaxed: in place of an OH bonded to two La, with the molecule's proton passed on by an OH bonded to three La. In it La78 is bonded to O84, O87, O90, N109, O66, O93, O72 and O69; La80 is bonded to O85, O84, O71, O69, N110, O89, N109 and O92; O93 is bonded to H111, La74, La78 and La81; N109 is bonded to H112, N110, La78 and La80; H111 is bonded to O93.", "eV": {"r²SCAN+rVV10": 0.59, "HSE06-D3(BJ)": 0.51, "rev-vdW-DF2": 0.58, "RPBE": 0.93, "ωB97M-V": 0.66}, "agreement": "The slab's 4 methods with dispersion agree on the sign, and span 0.15 eV, or 25% of r²SCAN+rVV10's value. RPBE, without dispersion, has the same sign as r²SCAN+rVV10."}, {"quantity": "reaction energy before anything leaves", "definition": "The energy of the path's end less that of the reactants apart.", "eV": {"r²SCAN+rVV10": 0.18, "HSE06-D3(BJ)": 0.18, "rev-vdW-DF2": 0.25, "RPBE": 0.91, "ωB97M-V": 0.32}, "agreement": "The slab's 4 methods with dispersion agree on the sign, and span 0.14 eV, or 78% of r²SCAN+rVV10's value. RPBE, without dispersion, has the same sign as r²SCAN+rVV10.", "zero_point_term_to_add_eV": {"r²SCAN+rVV10": 0.02}}, {"quantity": "desorption energy of what leaves", "definition": "The energy of the products apart less that of the path's end. It includes the surface's relaxation afterwards, and no barrier to it was searched for.", "eV": {"r²SCAN+rVV10": 0.59, "HSE06-D3(BJ)": 0.53, "rev-vdW-DF2": 0.51, "RPBE": 0.12, "ωB97M-V": 0.46}, "agreement": "The slab's 4 methods with dispersion agree on the sign, and span 0.13 eV, or 22% of r²SCAN+rVV10's value. RPBE, without dispersion, has the same sign as r²SCAN+rVV10.", "zero_point_term_to_add_eV": {"r²SCAN+rVV10": -0.1}}], "rate_constants": {"about": "log₁₀ of rates in s⁻¹ over one saddle at one site, by harmonic transition-state theory. Each takes its method's energies, and r²SCAN+rVV10's quantum vibrations of the atoms that the zero-point terms cover, with those under 50 cm⁻¹ raised to that. The spread is that of the methods with dispersion. It isn't the whole error, since tunnelling, other paths, anharmonic motion and the other atoms' entropy are left out. None is given where a barrier is too low for the theory, or from a molecule that the method binds by under 3kT. They haven't been checked against measurements, and aren't rates of growth or etching.", "tables": [{"of": "From the gas over the saddle. It's for a free site and an ideal gas at 1 Torr, and holds while adsorbed molecules mostly desorb again. None is given where they would mostly fill the site. The products lie above this saddle, so the whole step can be far slower.", "rates": [{"celsius": 100, "log10_per_second": {"r²SCAN+rVV10": null, "HSE06-D3(BJ)": null, "rev-vdW-DF2": -3.6, "RPBE": -12.0, "ωB97M-V": null}}, {"celsius": 200, "log10_per_second": {"r²SCAN+rVV10": -2.0, "HSE06-D3(BJ)": -1.9, "rev-vdW-DF2": -2.6, "RPBE": -9.3, "ωB97M-V": -4.5}, "spread_in_decades": 2.6}, {"celsius": 300, "log10_per_second": {"r²SCAN+rVV10": -1.5, "HSE06-D3(BJ)": -1.4, "rev-vdW-DF2": -2.0, "RPBE": -7.5, "ωB97M-V": -3.5}, "spread_in_decades": 2.1}, {"celsius": 400, "log10_per_second": {"r²SCAN+rVV10": -1.1, "HSE06-D3(BJ)": -1.0, "rev-vdW-DF2": -1.5, "RPBE": -6.2, "ωB97M-V": -2.8}, "spread_in_decades": 1.8}]}, {"of": "From the adsorbed complex over the saddle. The molecule can desorb instead, so this doesn't rank gases by how readily they react. The products lie above this saddle, so the whole step can be far slower.", "rates": [{"celsius": 100, "log10_per_second": {"r²SCAN+rVV10": -3.8, "HSE06-D3(BJ)": -4.0, "rev-vdW-DF2": -3.0, "RPBE": -2.7, "ωB97M-V": -6.5}, "spread_in_decades": 3.5}, {"celsius": 200, "log10_per_second": {"r²SCAN+rVV10": -0.4, "HSE06-D3(BJ)": -0.6, "rev-vdW-DF2": 0.3, "RPBE": 0.5, "ωB97M-V": -2.5}, "spread_in_decades": 2.8}, {"celsius": 300, "log10_per_second": {"r²SCAN+rVV10": 1.9, "HSE06-D3(BJ)": 1.7, "rev-vdW-DF2": 2.4, "RPBE": 2.6, "ωB97M-V": 0.1}, "spread_in_decades": 2.3}, {"celsius": 400, "log10_per_second": {"r²SCAN+rVV10": 3.4, "HSE06-D3(BJ)": 3.3, "rev-vdW-DF2": 3.9, "RPBE": null, "ωB97M-V": 1.9}, "spread_in_decades": 2.0}]}, {"of": "Backwards from the path's end over the saddle. The molecule can desorb instead, so this doesn't rank gases by how readily they react.", "rates": [{"celsius": 100, "log10_per_second": {"r²SCAN+rVV10": 11.1, "HSE06-D3(BJ)": 11.2, "rev-vdW-DF2": 11.3, "RPBE": null, "ωB97M-V": 9.9}, "spread_in_decades": 1.4}, {"celsius": 200, "log10_per_second": {"r²SCAN+rVV10": 11.3, "HSE06-D3(BJ)": 11.3, "rev-vdW-DF2": 11.4, "RPBE": null, "ωB97M-V": 10.3}, "spread_in_decades": 1.1}, {"celsius": 300, "log10_per_second": {"r²SCAN+rVV10": 11.4, "HSE06-D3(BJ)": 11.4, "rev-vdW-DF2": 11.5, "RPBE": null, "ωB97M-V": 10.6}, "spread_in_decades": 0.9}, {"celsius": 400, "log10_per_second": {"r²SCAN+rVV10": 11.4, "HSE06-D3(BJ)": 11.5, "rev-vdW-DF2": 11.6, "RPBE": null, "ωB97M-V": 10.8}, "spread_in_decades": 0.8}]}]}, "states": {"about": "All of these are r²SCAN+rVV10's, unless a key names another method. An atom's number is its place in the cell, and a bonded neighbour is any atom within about 1.3 times the sum of the covalent radii, which at a saddle can be a mere contact. Energies count from the surface before the step, with any arriving gas far away. An imaginary wavenumber is from DFT's curvature along a direction that the optimiser's model gave, so its size is a lower limit. Stiff vibrations are the harmonic ones above 1300 cm⁻¹, of the atoms around the reacting bonds alone. A slab's gap and edges are those of the whole thin slab at its k-points, surface states and underside included, so they aren't the material's own. Where a molecule has no bound empty level, its LUMO is a state of its box. The dipole is the whole cell's, and is positive where its positive end is on top.", "in_order": [{"state": "the surface before the step", "is": "a minimum", "lengths_Å": {"La78–O101": 2.5, "La80–O101": 2.48}, "stiff_vibrations_per_cm": [3828], "bonded_neighbours_Å": {"La78": "8 O at 2.44 to 2.71", "La80": "8 O at 2.33 to 2.79", "O101": "H104 0.96, La80 2.48, La78 2.50"}, "bader_charges_e": {"La78": 2.17, "La80": 2.15, "O101": -1.28}, "gap_eV": {"r²SCAN+rVV10": 3.76, "HSE06-D3(BJ)": 4.39}, "band_edges_from_the_vacuum_eV": {"r²SCAN+rVV10": {"highest_filled": -4.61, "lowest_empty": -0.85}, "HSE06-D3(BJ)": {"highest_filled": -5.22, "lowest_empty": -0.83}}, "dipole_e_Å": 0.69}, {"state": "the arriving gas", "is": "a molecule of N₂H₄", "lengths_Å": {"N109–H111": 1.02}, "stiff_vibrations_per_cm": [1304, 1337, 1673, 1687, 3441, 3454, 3547, 3553], "bonded_neighbours_Å": {"N109": "H112 1.01, H111 1.02, N110 1.43", "H111": "N109 1.02"}, "bader_charges_e": {"N109": -0.69, "H111": 0.33}, "homo_lumo_gap_eV": {"r²SCAN+rVV10": 5.77, "HSE06-D3(BJ)": 6.32}}, {"state": "the adsorbed complex", "is": "a minimum off the path, the lowest that was found with the gas whole, which may lie at another site", "energy_eV": -1.0, "lengths_Å": {"N109–H111": 1.02, "N110–La81": 2.74, "H114–O102": 1.92}, "bonded_neighbours_Å": {"La81": "O82 2.32, O86 2.43, O72 2.45, O67 2.50, O90 2.61, O65 2.62, N110 2.74", "O102": "H105 0.96, La73 2.52, La76 2.53", "N109": "H111 1.02, H112 1.03, N110 1.44", "N110": "H113 1.01, H114 1.03, N109 1.44, La81 2.74", "H111": "N109 1.02", "H114": "N110 1.03"}, "bader_charges_e": {"La81": 2.12, "O102": -1.3, "N109": -0.77, "N110": -0.8, "H111": 0.34, "H114": 0.44, "sum over the atoms from the gas": 0.01}, "gap_eV": {"r²SCAN+rVV10": 3.68, "HSE06-D3(BJ)": 4.3}, "dipole_e_Å": 0.79, "other_bonds_since_the_reactants": "O65–La81, La75–O101 and La81–N110 formed, and O65–La75 and La81–O102 parted"}, {"state": "the path's start", "is": "a minimum", "energy_eV": -0.62, "lengths_Å": {"H111–O101": 1.9, "La80–N109": 3.57, "N109–H111": 1.03, "La78–O101": 2.52, "La80–O101": 2.54}, "stiff_vibrations_per_cm": [1389, 1662, 1704, 3199, 3435, 3463, 3535, 3781], "bonded_neighbours_Å": {"La78": "8 O at 2.43 to 2.72", "La80": "8 O at 2.31 to 2.83", "O101": "H104 0.96, La78 2.52, La80 2.54", "N109": "H112 1.02, H111 1.03, N110 1.44", "H111": "N109 1.03"}, "bader_charges_e": {"La78": 2.17, "La80": 2.15, "O101": -1.28, "N109": -0.76, "H111": 0.44, "sum over the atoms from the gas": 0.02}, "gap_eV": {"r²SCAN+rVV10": 3.59, "HSE06-D3(BJ)": 4.12}, "dipole_e_Å": 1.03}, {"state": "the saddle", "is": "a saddle", "energy_eV": 0.27, "lengths_Å": {"H111–O101": 1.05, "La80–N109": 2.59, "N109–H111": 1.58, "La78–O101": 2.82, "La80–O101": 4.54}, "angles_deg": {"N109–H111–O101": 178, "La78–O101–H111": 82, "La80–O101–H111": 28, "H111–N109–La80": 120, "O101–La80–N109": 30}, "imaginary_wavenumber_per_cm": 36, "stiff_vibrations_per_cm": [1371, 1638, 1691, 2243, 3355, 3369, 3462, 3581], "bonded_neighbours_Å": {"La78": "8 O at 2.39 to 2.82", "La80": "O85 2.29, O84 2.33, O89 2.58, O92 2.73, O88 2.74, O71 2.86, O69 2.92, N109 2.59", "O101": "H104 0.97, H111 1.05, La78 2.82", "N109": "H112 1.02, N110 1.46, La80 2.59", "H111": "O101 1.05"}, "bader_charges_e": {"La78": 2.16, "La80": 2.12, "O101": -1.27, "N109": -0.87, "H111": 0.58}, "gap_eV": {"r²SCAN+rVV10": 3.65, "HSE06-D3(BJ)": 4.3}, "dipole_e_Å": 0.63}, {"state": "the path's end", "is": "a minimum", "energy_eV": 0.18, "lengths_Å": {"H111–O101": 1.02, "La80–N109": 2.67, "N109–H111": 1.69, "La78–O101": 3.23, "La80–O101": 5.26}, "stiff_vibrations_per_cm": [1401, 1640, 1681, 2720, 3370, 3397, 3461, 3748], "bonded_neighbours_Å": {"La78": "O84 2.42, O87 2.45, O90 2.50, O66 2.51, O93 2.57, O69 2.67, O72 2.83, N109 2.73", "La80": "O85 2.30, O84 2.33, O89 2.61, O92 2.71, O71 2.73, O69 2.80, O88 2.81, N109 2.67", "O101": "H104 0.97, H111 1.02", "N109": "H112 1.02, N110 1.47, La80 2.67, La78 2.73", "H111": "O101 1.02"}, "bader_charges_e": {"La78": 2.17, "La80": 2.12, "O101": -1.23, "N109": -0.91, "H111": 0.58}, "gap_eV": {"r²SCAN+rVV10": 3.45, "HSE06-D3(BJ)": 4.13}, "dipole_e_Å": 0.57, "other_bonds_since_the_reactants": "La78–N109 formed"}, {"state": "the surface after the step", "is": "a minimum", "lengths_Å": {"La80–N109": 2.57}, "stiff_vibrations_per_cm": [1361, 1627, 3362, 3380, 3446], "bonded_neighbours_Å": {"La78": "O84 2.42, O87 2.43, O90 2.50, O66 2.52, O93 2.58, O69 2.67, O72 2.78, N109 2.72", "La80": "O85 2.32, O84 2.34, O89 2.60, O92 2.73, O71 2.75, O88 2.77, O69 2.83, N109 2.57", "N109": "H112 1.02, N110 1.45, La80 2.57, La78 2.72"}, "bader_charges_e": {"La78": 2.17, "La80": 2.13, "N109": -0.89}, "gap_eV": {"r²SCAN+rVV10": 3.3, "HSE06-D3(BJ)": 3.91}, "band_edges_from_the_vacuum_eV": {"r²SCAN+rVV10": {"highest_filled": -4.02, "lowest_empty": -0.72}, "HSE06-D3(BJ)": {"highest_filled": -4.66, "lowest_empty": -0.75}}, "dipole_e_Å": 0.89, "other_bonds_since_the_reactants": "La78–N109 formed"}, {"state": "the leaving gas", "is": "a molecule of H₂O", "lengths_Å": {"H111–O101": 0.96}, "stiff_vibrations_per_cm": [1641, 3811, 3912], "bonded_neighbours_Å": {"O101": "H104 0.96, H111 0.96", "H111": "O101 0.96"}, "bader_charges_e": {"O101": -1.14, "H111": 0.57}, "homo_lumo_gap_eV": {"r²SCAN+rVV10": 7.22, "HSE06-D3(BJ)": 7.97}}]}, "structures": {"about": "Positions in Å of the reacting groups and the atoms that hold them, with the vacuum along +z. The slab is periodic in its plane, so two bonded atoms may be printed a cell apart. The minima and saddles are r²SCAN+rVV10's.", "the path's start": "La78 -0.03 10.99 15.80; La80 -1.99 7.99 15.95; O101 -1.14 9.68 17.64; H104 -1.81 10.34 17.86; N109 -2.55 7.94 19.48; N110 -3.70 8.75 19.76; H111 -1.89 8.54 18.97; H112 -2.11 7.61 20.33; H113 -3.56 9.36 20.56; H114 -4.47 8.14 19.99", "the saddle": "La78 -0.04 11.05 15.82; La80 -1.97 7.96 16.00; O101 -0.32 11.28 18.62; H104 -0.95 11.93 18.27; N109 -1.58 8.99 18.34; N110 -2.73 9.32 19.18; H111 -0.82 10.37 18.49; H112 -0.88 8.54 18.94; H113 -2.52 10.14 19.76; H114 -2.92 8.56 19.83", "the path's end": "La78 -0.09 11.02 15.86; La80 -2.01 7.99 15.89; O101 -0.09 11.78 19.00; H104 -0.62 12.47 18.57; N109 -1.19 9.57 17.88; N110 -2.27 9.51 18.88; H111 -0.49 10.94 18.58; H112 -0.43 8.97 18.22; H113 -2.12 10.24 19.58; H114 -2.22 8.63 19.39"}, "notes_on_the_results": {"doubts": ["At the saddle none of the step's own bonds is clearly forming or breaking: each is either well beyond a bond's length or little changed by the unstable mode, in which H112 moves most. So it's either a very loose saddle or that of another motion on the way, such as a group's turning. Values that rest on it are this path's, and a better path may lie lower.", "In the adsorbed complex, from which the barrier counts, the gas is bonded to La81 and not to the reacting site. It binds there by 1.00 eV in r²SCAN+rVV10, so much of that value may be its release, and not the reaction's own barrier."]}, "run_times": ["search for the step's paths with the learned potential PET-MAD and D3(BJ) (114 atoms): 6,780 s on 16 vCPUs (AMD EPYC).", "first guesses at the step's saddles with the learned potential PET-MAD and D3(BJ) (114 atoms): 344 s on 16 vCPUs (Intel Xeon).", "searches for saddles and their ends with a learned potential, and not DFT, 3 runs (114 atoms): 51 to 281 s each on one shared H100.", "turning groups about their bonds, with no energies: 2 s on 4 vCPUs (AMD EPYC).", "relaxations with a learned potential, and not DFT, 2 runs (111 to 114 atoms): 43 to 44 s each on one shared H100.", "checks of the proposed structures with the learned potential PET-MAD and D3(BJ), 2 runs (114 atoms): 44 to 311 s each on 8 vCPUs (AMD EPYC).", "r²SCAN+rVV10 relaxation in our DFT code, with the learned potential PET-MAD choosing the steps, 12 runs (108 to 114 atoms): 40 to 208 s each on 16 vCPUs (AMD EPYC, AMD EPYC 9755, Intel Xeon).", "r²SCAN+rVV10 single point in our DFT code, with a search for lower electronic states, 15 runs (108 to 114 atoms): 62 to 204 s each on 16 vCPUs (AMD EPYC, AMD EPYC 9755, Intel Xeon, Intel Xeon 6975P-C, Intel Xeon Platinum 8375C).", "r²SCAN+rVV10 relaxation of a molecule in our DFT code, with the learned potential PET-MAD choosing the steps, 2 runs (3 to 6 atoms): 19 s each on 8 vCPUs (AMD EPYC).", "r²SCAN+rVV10 single point of a molecule in our DFT code, with a search for lower electronic states, 2 runs (3 to 6 atoms): 15 to 16 s each on 8 vCPUs (AMD EPYC).", "r²SCAN+rVV10 search for saddles and their ends in our DFT code, with the learned potential PET-MAD choosing the steps (114 atoms): 2,557 s on 16 vCPUs (Intel Xeon).", "search for the lowest product with the learned potential PET-MAD and D3(BJ) (114 atoms): 533 s on 16 vCPUs (Intel Xeon).", "rev-vdW-DF2 single point in our DFT code, with a search for lower electronic states, 2 runs (108 to 111 atoms): 61 to 82 s each on 16 vCPUs (AMD EPYC, Intel Xeon).", "RPBE single point in our DFT code, with a search for lower electronic states, 2 runs (108 to 111 atoms): 43 to 58 s each on 16 vCPUs (AMD EPYC).", "HSE06-D3(BJ) single point in our DFT code, with a search for lower electronic states (111 atoms): 15 s on one H100.", "ωB97M-V single point in our DFT code, with a search for lower electronic states (111 atoms): 34 s on one H100.", "rev-vdW-DF2 single point of a molecule in our DFT code, with a search for lower electronic states, 2 runs (3 to 6 atoms): 17 to 19 s each on 8 vCPUs (AMD EPYC, Intel Xeon).", "RPBE single point of a molecule in our DFT code, with a search for lower electronic states, 2 runs (3 to 6 atoms): 12 to 17 s each on 8 vCPUs (AMD EPYC, Intel Xeon).", "HSE06-D3(BJ) single point of a molecule in our DFT code, with a search for lower electronic states, 2 runs (3 to 6 atoms): 21 to 28 s each on 8 vCPUs (AMD EPYC, Intel Xeon).", "ωB97M-V single point of a molecule in our DFT code, with a search for lower electronic states, 2 runs (3 to 6 atoms): 58 to 62 s each on 8 vCPUs (AMD EPYC, Intel Xeon).", "HSE06-D3(BJ) single point in our DFT code, with a search for lower electronic states (108 atoms): 16 s on one H200.", "ωB97M-V single point in our DFT code, with a search for lower electronic states (108 atoms): 27 s on one H200.", "rev-vdW-DF2 single points on 5 structures in our DFT code, with a search for lower electronic states (114 atoms): 562 s on 16 vCPUs (AMD EPYC 9755).", "RPBE single points on 5 structures in our DFT code, with a search for lower electronic states (114 atoms): 464 s on 16 vCPUs (AMD EPYC 9755).", "HSE06-D3(BJ) single points on 5 structures in our DFT code, with a search for lower electronic states (114 atoms): 2,619 s on 16 vCPUs (AMD EPYC 9755).", "ωB97M-V single points on 5 structures in our DFT code, with a search for lower electronic states (114 atoms): 7,777 s on 16 vCPUs (AMD EPYC 9755).", "r²SCAN+rVV10 force constants by finite differences in our DFT code, 6 runs (108 to 114 atoms): 231 to 1,459 s each on 16 vCPUs (AMD EPYC, AMD EPYC 9755, Intel Xeon).", "r²SCAN+rVV10 force constants by finite differences in our DFT code, 2 runs (3 to 6 atoms): 62 to 100 s each on 8 vCPUs (AMD EPYC, Intel Xeon).", "search for paths from the adsorbed complex with the learned potential PET-MAD and D3(BJ) (114 atoms): 5,555 s on 8 vCPUs (AMD EPYC 9755)."]}